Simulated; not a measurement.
{"formula": "Ca4Ni13C4", "space_group": "Cmmm", "property": "orbital make-up of the electronic states", "method": {"name": "r²SCAN, with Löwdin's projections of the states", "program": "our DFT code", "known_error": "In our tests on 61 crystals, our DFT code and VASP agreed within 0.05 eV on a centre and 1 point on a share nine times in ten, but another choice of orbitals often changes a share by 10 to 60% of itself, and typically moves a centre by 0.1 eV, or by 0.3 for an early metal's d and 0.7 for a metal's p."}, "notes": ["Our DFT code projects the states on free atoms' orbitals, made orthogonal by Löwdin's method, and our own script averages over energy, so counts and shares are approximate.", "A shell's centre is the mean energy of the middle 80% of its filled states, over all its element's atoms, and its marks are the means around their 10% and 90% points. Its count includes its share of the bonds, so a formally empty shell has one too.", "Energies are from the Fermi level, and states are counted down to −12 eV, or −17 for C 2p. A shell may have gaps between its marks, so its centre is a mean and needn't be a level. Weight in a distant band can pull a mark far out, and the centre too.", "Densities of states are of both spins, and are converged to about 5%, except beside narrow peaks and in dips. Those at the Fermi level are averaged over about 0.1 eV, so beside a steep edge they take in its tail.", "The rest of the states lies in shells that aren't named, such as most elements' outer s, or in no orbital, as between the atoms. Most metals' empty p shells aren't projected on, so their neighbours' counts and shares take in part of that weight.", "The empty d shell of Ca is projected on for the shares, and not for the counts.", "The d shell of Ca is wide enough to take in part of the neighbours' states, so its weight at the Fermi level can be too high."], "caution": "The crystal's structure or ground state is in some doubt; see the notes after the results.", "values": {"filled_shells": {"Ni 3d": {"electrons_per_atom": 8.9, "centre_eV": -1.86, "lower_mark_eV": -3.5, "upper_mark_eV": -0.6}, "C 2p": {"electrons_per_atom": 3.6, "centre_eV": -5.22, "lower_mark_eV": -7.6, "upper_mark_eV": -1.7}}, "states_at_the_fermi_level_per_eV_per_atom": 0.53, "mean_states_per_eV_per_atom_in_ranges_from_the_fermi_level": {"−1.5 to 0 eV": 1.58, "−0.3 to 0 eV": 0.7, "0 to 0.3 eV": 0.43, "0 to 1.5 eV": 0.38}, "shares_at_the_fermi_level_percent": {"Ni 3d": 73, "C 2p": 9, "Ca 3d": 5, "the rest": 12}, "states_at_the_fermi_level_per_eV_per_atom_of_its_element": {"Ca 3d": 0.15, "Ni 3d": 0.63, "C 2p": 0.25}}, "structure": {"cell": {"a": 11.686, "b": 11.804, "c": 3.873}, "sites": [["Ca", "4g", 0.1485, 0, 0], ["Ca", "4i", 0, 0.3046, 0], ["Ni", "2c", 0.5, 0, 0.5], ["Ni", "4e", 0.25, 0.25, 0], ["Ni", "4g", 0.3796, 0, 0], ["Ni", "8q", 0.1076, 0.1772, 0.5], ["Ni", "8q", 0.18, 0.3923, 0.5], ["C", "4f", 0.25, 0.25, 0.5], ["C", "4j", 0, 0.0569, 0.5]], "relaxed_in": "r²SCAN", "starting_structure": "a calculated one from the Alexandria database"}, "ground_state": {"method": "r²SCAN", "program": "our DFT code", "energy_above_hull_meV_per_atom": 17, "magnetic_order": "antiferromagnetic", "kind_of_order_is_decided_in_this_method": false}, "notes_on_the_results": {"notes": ["Within 1.5 eV of the Fermi level the density of states, per eV and atom and averaged over about 0.1 eV, is highest (2.44) at −1.30 eV. Within 1.5 eV of the Fermi level it is lowest (0.26) at +1.10 eV.", "The remaining notes are on the crystal's structure and ground state.", "The magnetic order is undecided, since the lowest states are too close to rank with confidence. DFT often gives a metal weak moments that the real one lacks, so this one's may not be real."]}, "run_times": {"this_property": ["Our DFT code, r²SCAN single point with density of states, 2 runs (42 atoms, 81 k-points, 612-point k-mesh for the density of states, spin-polarised): 8.5 to 12 min each on 16 vCPUs (Intel Xeon).", "Of these, the runs added for the analysis of the shells (methods run: r²SCAN) used 2.3 vCPU-hours.", "Of these, the runs added for the analysis of the Fermi level (methods run: r²SCAN) used 3.2 vCPU-hours.", "A calculation may also rest on runs that weren't added for it."]}}